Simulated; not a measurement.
{"formula": "Zr6PtAs2", "space_group": "P-62m", "property": "orbital make-up of the electronic states", "method": {"name": "r²SCAN, with Löwdin's projections of the states", "program": "our DFT code", "known_error": "In our tests on 61 crystals, our DFT code and VASP agreed within 0.05 eV on a centre and 1 point on a share nine times in ten, but another choice of orbitals often changes a share by 10 to 60% of itself, and typically moves a centre by 0.1 eV, or by 0.3 for an early metal's d and 0.7 for a metal's p."}, "notes": ["Our DFT code projects the states on free atoms' orbitals, made orthogonal by Löwdin's method, and our own script averages over energy, so counts and shares are approximate.", "A shell's centre is the mean energy of the middle 80% of its filled states, over all its element's atoms, and its marks are the means around their 10% and 90% points. Its count includes its share of the bonds, so a formally empty shell has one too.", "Energies are from the Fermi level, and states are counted down to −12 eV, or −17 for Zr 4d, As 4s and As 4p. A shell may have gaps between its marks, so its centre is a mean and needn't be a level. Weight in a distant band can pull a mark far out, and the centre too.", "Densities of states are of both spins, and are converged to about 5%, except beside narrow peaks and in dips. Those at the Fermi level are averaged over about 0.1 eV, so beside a steep edge they take in its tail.", "The rest of the states lies in shells that aren't named, such as most elements' outer s, or in no orbital, as between the atoms. Most metals' empty p shells aren't projected on, so their neighbours' counts and shares take in part of that weight.", "These states are calculated without spin–orbit coupling, which would split Pt 5d."], "structure": {"cell": {"a": 7.557, "c": 3.677}, "sites": [["Zr", "3f", 0.414, 0, 0], ["Zr", "3g", 0.7418, 0, 0.5], ["Pt", "1a", 0, 0, 0], ["As", "2d", "1/3", "2/3", 0.5]], "relaxed_in": "r²SCAN", "starting_structure": "a calculated one from the Open Quantum Materials Database"}, "values": {"filled_shells": {"Zr 4d": {"electrons_per_atom": 3.1, "centre_eV": -1.85, "lower_mark_eV": -5.0, "upper_mark_eV": -0.3}, "Pt 5d": {"electrons_per_atom": 8.7, "centre_eV": -4.47, "lower_mark_eV": -5.0, "upper_mark_eV": -3.3}, "As 4s": {"electrons_per_atom": 1.5, "centre_eV": -11.63, "lower_mark_eV": -12.0, "upper_mark_eV": -10.1}, "As 4p": {"electrons_per_atom": 3.8, "centre_eV": -3.81, "lower_mark_eV": -5.1, "upper_mark_eV": -1.9}}, "states_at_the_fermi_level_per_eV_per_atom": 0.63, "mean_states_per_eV_per_atom_in_ranges_from_the_fermi_level": {"−1.5 to 0 eV": 0.97, "−0.3 to 0 eV": 0.87, "0 to 0.3 eV": 0.54, "0 to 1.5 eV": 0.61}, "shares_at_the_fermi_level_percent": {"Zr 4d": 83, "Pt 5d": 3, "As 4p": 3, "the rest": 11}, "states_at_the_fermi_level_per_eV_per_atom_of_its_element": {"Zr 4d": 0.79, "Pt 5d": 0.18, "As 4s": 0.009, "As 4p": 0.077}}, "ground_state": {"method": "r²SCAN", "program": "our DFT code", "energy_above_hull_meV_per_atom": 23, "magnetic_order": "none"}, "notes_on_the_results": {"notes": ["Within 1.5 eV of the Fermi level the density of states, per eV and atom and averaged over about 0.1 eV, is highest (1.36) at −0.90 eV. It stays above half of that from −1.68 to −0.03 eV, which reaches beyond those 1.5 eV. Within 1.5 eV of the Fermi level it is lowest (0.38) at +0.60 eV."]}, "run_times": {"this_property": ["Our DFT code, r²SCAN single point with density of states (9 atoms, 360 k-points, 1,800-point k-mesh for the density of states): 21 s on 16 vCPUs (AMD EPYC)."]}}